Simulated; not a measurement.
{"formula": "AgCdBr3", "space_group": "P2_1/m", "property": "band gap", "method": {"name": "HSE06, without phonons or spin–orbit coupling, but for the values that name the coupling", "program": "dft", "known_error": "In our tests on 80 compounds of Cu or Ag, HSE06 missed the measured gap by 0.35 eV on average, and was usually too narrow."}, "notes": ["Coordinates of k are in the reciprocal axes of the conventional cell."], "caution": "The crystal's structure or ground state is in some doubt; see the notes after the results.", "structure": {"cell": {"a": 6.867, "b": 4.06, "c": 9.881, "beta": 100.33}, "sites": [["Ag", "2e", 0.2118, 0.25, 0.4717], ["Cd", "2e", 0.3626, 0.25, 0.8376], ["Br", "2e", -0.0095, 0.25, 0.6858], ["Br", "2e", 0.5366, 0.25, 0.3382], ["Br", "2e", 0.7374, 0.25, -0.0067]], "relaxed_in": "r²SCAN+rVV10", "starting_structure": "a calculated one from the Alexandria database"}, "values": {"band_gap_eV": 2.69, "gap_type": "indirect", "valence_top_at": "zone-boundary point k = (0.5, 0, 0)", "conduction_bottom_at": "Γ", "least_direct_gap_eV": 2.78, "least_direct_gap_at": "Γ", "band_gap_with_spin_orbit_eV": 2.65}, "ground_state": {"method": "r²SCAN+rVV10", "program": "dft", "energy_above_hull_meV_per_atom": 30, "band_gap_eV": 1.93, "magnetic_order": "none"}, "notes_on_the_results": {"notes": ["The gap with spin–orbit coupling is HSE06's, less the 0.04 eV that the coupling takes from the gap in r²SCAN on this structure.", "The remaining notes are on the crystal's structure and ground state.", "The crystal's relaxation moved far from the starting structure."]}, "run_times": {"this_property": ["HSE06 single point with band energies (10 atoms, 36 k-points, bands at 4 k-points): 28 s on 16 vCPUs (Intel Xeon).", "r²SCAN single point, 2 runs (10 atoms): 12 s (36 k-points) and 26 s (144 k-points) on 4 vCPUs (Intel Xeon).", "r²SCAN single point with band energies (10 atoms, 36 k-points, bands at 99 k-points): 11 s on 16 vCPUs (Intel Xeon).", "r²SCAN single point with band energies (10 atoms, 36 k-points, bands at 22 k-points): 17 s on 4 vCPUs (Intel Xeon).", "r²SCAN+SOC single point with band energies (10 atoms, 36 k-points, with a search for the band edges over many further k-points): 23 s on 16 vCPUs (Intel Xeon).", "Together these used 20 vCPU-minutes.", "Of these, the runs added for a study of the band edges with spin–orbit coupling (methods run: r²SCAN, r²SCAN+SOC) used 13 vCPU-minutes.", "A calculation may also rest on runs that weren't added for it."]}}